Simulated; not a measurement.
{"formula": "BaCaBi", "space_group": "I4/mmm", "property": "Bader charges", "method": {"name": "r²SCAN+rVV10, with Bader's analysis of the density", "program": "our DFT code", "known_error": "In our tests on over 100 crystals, our DFT code's and VASP's mean charges of an element differed by 0.01 e in the median, and by about 0.3 e at most, in perchlorates, where our DFT code's match a calculation with all the electrons."}, "notes": ["A Bader charge is not an oxidation state: in a salt it's usually smaller, and in an alloy it also counts how the atoms share the space.", "Our own script averages the atoms' charges, and gives any maximum of the density on a bond between two like atoms of a non-metal or metalloid to those atoms.", "Electrons between the atoms, as in an electride, count as an atom's unless the density has a maximum there.", "The values leave out spin–orbit coupling."], "caution": "The crystal's structure or ground state is in some doubt; see the notes after the results.", "structure": {"cell": {"a": 5.055, "c": 18.249}, "sites": [["Ba", "4e", 0, 0, 0.1731], ["Ca", "4c", 0, 0.5, 0], ["Bi", "4e", 0, 0, 0.3741]], "relaxed_in": "r²SCAN+rVV10", "starting_structure": "a calculated one from the Open Quantum Materials Database"}, "values": {"mean_charges_e": {"Ba": 1.19, "Ca": 1.18, "Bi": -2.01}, "mean_basin_volumes_Å3": {"Ba": 33.2, "Ca": 18.6, "Bi": 59.4}, "electrons_outside_the_atoms_per_formula_unit": 0.36}, "ground_state": {"method": "r²SCAN+rVV10", "program": "our DFT code", "energy_above_hull_meV_per_atom": 0, "magnetic_order": "none"}, "notes_on_the_results": {"notes": ["The density has maxima away from the nuclei, whose 0.36 electrons per formula unit belong to no atom.", "The basins leave out 5% of the cell, where the density is under 0.001 electrons per bohr³ or belongs to no atom.", "The remaining notes are on the crystal's structure and ground state.", "The ground state's bands, in r²SCAN+rVV10, touch or overlap only slightly, and that functional can close a real gap."]}, "run_times": {"this_property": ["Our DFT code, r²SCAN+rVV10 single point with Bader charges (6 atoms, 392 k-points): 19 s on 4 vCPUs (AMD EPYC)."]}}